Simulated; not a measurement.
{"formula": "Hf4Rh3Zn", "space_group": "I4/mmm", "property": "orbital make-up of the electronic states", "method": {"name": "r²SCAN, with Löwdin's projections of the states", "program": "our DFT code", "known_error": "In our tests on 61 crystals, our DFT code and VASP agreed within 0.05 eV on a centre and 1 point on a share nine times in ten, but another choice of orbitals often changes a share by 10 to 60% of itself, and typically moves a centre by 0.1 eV, or by 0.3 for an early metal's d and 0.7 for a metal's p."}, "notes": ["Our DFT code projects the states on free atoms' orbitals, made orthogonal by Löwdin's method, and our own script averages over energy, so counts and shares are approximate.", "A shell's centre is the mean energy of the middle 80% of its filled states, over all its element's atoms, and its marks are the means around their 10% and 90% points. Its count includes its share of the bonds, so a formally empty shell has one too.", "In our tests against measurement (in arXiv:1505.05245 and arXiv:2007.11150), r²SCAN put the d states of Zn and Cd 1.6 to 3.2 eV too high.", "Energies are from the Fermi level, and states are counted down to −12 eV, or −17 for Hf 5d and Zn 3d. A shell may have gaps between its marks, so its centre is a mean and needn't be a level. Weight in a distant band can pull a mark far out, and the centre too.", "Densities of states are of both spins, and are converged to about 5%, except beside narrow peaks and in dips. Those at the Fermi level are averaged over about 0.1 eV, so beside a steep edge they take in its tail.", "The rest of the states lies in shells that aren't named, such as most elements' outer s, or in no orbital, as between the atoms. Most metals' empty p shells aren't projected on, so their neighbours' counts and shares take in part of that weight.", "These states are calculated without spin–orbit coupling, which would split Hf 5d."], "structure": {"cell": {"a": 4.641, "c": 13.076}, "sites": [["Hf", "8g", 0, 0.5, 0.1258], ["Rh", "2a", 0, 0, 0], ["Rh", "4e", 0, 0, 0.27], ["Zn", "2b", 0, 0, 0.5]], "relaxed_in": "r²SCAN", "starting_structure": "a calculated one from the Alexandria database"}, "values": {"filled_shells": {"Hf 5d": {"electrons_per_atom": 3.0, "centre_eV": -2.86, "lower_mark_eV": -5.1, "upper_mark_eV": -0.5}, "Rh 4d": {"electrons_per_atom": 8.3, "centre_eV": -3.31, "lower_mark_eV": -4.6, "upper_mark_eV": -1.7}, "Zn 3d": {"electrons_per_atom": 9.9, "centre_eV": -7.73, "lower_mark_eV": -7.8, "upper_mark_eV": -7.7}}, "states_at_the_fermi_level_per_eV_per_atom": 0.57, "mean_states_per_eV_per_atom_in_ranges_from_the_fermi_level": {"−1.5 to 0 eV": 0.54, "−0.3 to 0 eV": 0.56, "0 to 0.3 eV": 0.6, "0 to 1.5 eV": 0.96}, "shares_at_the_fermi_level_percent": {"Hf 5d": 52, "Rh 4d": 28, "the rest": 20}, "states_at_the_fermi_level_per_eV_per_atom_of_its_element": {"Hf 5d": 0.6, "Rh 4d": 0.42, "Zn 3d": 0.006}}, "ground_state": {"method": "r²SCAN", "program": "our DFT code", "energy_above_hull_meV_per_atom": 69, "magnetic_order": "none"}, "notes_on_the_results": {"notes": ["Within 1.5 eV of the Fermi level the density of states, per eV and atom and averaged over about 0.1 eV, is highest (1.22) at +0.90 eV. Within 1.5 eV of the Fermi level it is lowest (0.37) at −1.45 eV."]}, "run_times": {"this_property": ["Our DFT code, r²SCAN single point with density of states (8 atoms, 8×8×8 k-mesh, 15×15×15 k-mesh for the density of states): 54 s on 16 vCPUs (Intel Xeon)."]}}